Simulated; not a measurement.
{"formula": "Rb2PuAs2O6", "space_group": "C2/m", "property": "magnetic ground state among collinear orders", "method": {"name": "r²SCAN", "program": "dft", "known_error": "On compounds of Ce, Yb and the actinides in our tests, it told rightly whether a magnet has a net moment or is an antiferromagnet in 29 of 41, and gave moments to 30 of 43 that have no magnetic order."}, "notes": ["The moments are spins alone, and a site's is that within a sphere whose radius is about 0.4 of its atom's shortest bond.", "The values with spin–orbit coupling rest on a further run, with no atom moved and the spins started along c. All the others leave it out. A small change in an actinide's spin doesn't show that the coupling matters little.", "A partly filled 5f shell has several states in r²SCAN, and a calculation can end in one that is up to 0.1 eV per atom above the lowest, with another gap and another ranking of the magnetic orders.", "The moments on plutonium are the spins alone, without the orbital moment, which opposes the spin and is usually as large or larger. The real moments on plutonium, and their order, may be quite different, or they may vanish.", "r²SCAN puts the filled 5f levels of plutonium too high and the empty ones too low, so the real gap may be much wider than r²SCAN's, as it was by 1.5 to 2 eV in our tests of three dioxides.", "With spin–orbit coupling a gap in r²SCAN is usually too narrow, so it needn't be nearer the real one than the gap without."], "caution": "Some of these results are doubtful; see the notes after them.", "structure": {"cell": {"a": 10.332, "b": 6.002, "c": 7.339, "beta": 90.03}, "sites": [["Rb", "4i", 0.3329, 0, 0.794], ["Pu", "2a", 0, 0, 0], ["As", "4i", 0.3346, 0, 0.2741], ["O", "4i", 0.1829, 0, 0.1611], ["O", "8j", 0.0894, 0.2725, 0.8337]], "relaxed_in": "r²SCAN", "starting_structure": "a calculated one from the Alexandria database"}, "values": {"magnetic_order": "ferromagnetic", "kind_of_order_is_decided_in_this_method": false, "net_moment_μB_per_formula_unit": 4.0, "magnetisation_T": 0.2, "site_moments_μB": {"Pu": 3.57}, "with_spin_orbit": {"sizes_of_spin_moments_μB": {"Pu": 3.4}, "net_spin_moment_μB_per_formula_unit": 3.85}, "without_it_on_the_same_k_points": {"sizes_of_spin_moments_μB": {"Pu": 3.57}, "net_spin_moment_μB_per_formula_unit": 4.0}, "list_of_orders": [{"order": "parallel spins", "energy_meV_per_magnetic_atom": 0}, {"order": "spins opposed in none of the Pu–Pu pairs at 5.97 Å, none at 6.00 Å and all at 7.34 Å", "energy_meV_per_magnetic_atom": 0.0}, {"order": "spins opposed in half of the Pu–Pu pairs at 5.97 Å, all at 6.00 Å and all at 7.34 Å", "energy_meV_per_magnetic_atom": 0.5}, {"order": "spins opposed in half of the Pu–Pu pairs at 5.97 Å, none at 6.00 Å and all at 7.34 Å", "energy_meV_per_magnetic_atom": 1.7}, {"order": "spins opposed in all of the Pu–Pu pairs at 5.97 Å, none at 6.00 Å and all at 7.34 Å", "energy_meV_per_magnetic_atom": 2.8}]}, "ground_state": {"method": "r²SCAN", "program": "dft", "energy_above_hull_meV_per_atom": 54}, "notes_on_the_results": {"notes": ["By their coarse meshes of k-points, the list's energies can be several meV off.", "The crystal's structure is within 0.1 Å of space group P-3m1.", "The magnetic order is undecided, since the lowest states are too close to rank with confidence. One of them has opposed spins and no net moment, and the values are for another.", "This is the lowest state found from 11 collinear starts. The list's distances and energies, per Pu, are from rougher runs with fewer k-points, on the structure relaxed from parallel spins. With the two compared states relaxed and with the full k-points, the best other state (spins opposed in half of the pairs at 5.97 Å, all at 6.00 Å and none at 7.34 Å) lies within 0.1 meV per Pu of it. The gap depends on the order: in r²SCAN and on the same k-points, another state, with opposed spins and no net moment, has a gap that is 0.06 eV wider. In the rougher runs, an opposed order at +2.8 meV per Pu has a gap in r²SCAN that is 0.12 eV wider than parallel spins'. The list leaves out further states, from +3.1 up."]}}